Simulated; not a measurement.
{"material": "amorphous Y₁O₁.₀₉N₀.₂₇ on 4H-SiC", "family": "amorphous insulators on GaN and silicon carbide", "design": {"channel": "4H-SiC", "host": "Y", "guest": null, "share": 0.3, "nitrogen": 0.2}, "what": "one periodic stack of amorphous Y₁O₁.₀₉N₀.₂₇ and 4H-SiC(0001), with two interfaces", "formula": "Y39C120H24N13O51Si120", "method": "Quenched from the melt with the learned potential PET-MAD, and partly relaxed in r²SCAN with the channel's inner planes held. The barriers use this stack's line-up, HSE06 edges for the channel, and dielectric-dependent PBE0 edges for the vibrating glass. The channel is two mirrored halves, whose backs are capped with hydrogen and face each other across a gap.", "check_against_measurements": {"summary": "Barriers for holes were compared with 18 photoemission values from three groups, mostly of simple oxides on GaN. A change of insulator within one group's values was 0.63 eV off, against 1.03 eV for predicting no change, but among the metal oxides alone it was hardly better than predicting no change. Barriers for electrons failed the same check (1.6 eV off, no better than no change), and oxynitrides, the interface's own dipole and the other properties are unchecked.", "properties": {"barrier for holes": {"bar": "missed, with an error in a change of 0.63 eV, where 0.5 was allowed and predicting no change gives 1.03", "least_change_taken_as_resolved": "0.65 eV"}}, "failed": {"barrier for electrons": "an error in a change of 1.63 eV, against a bar of 0.50 and 1.60 for predicting no change"}}, "known_limit": "Against 12 measured cases on GaN and SiC, ten of this method's conduction edges were within about 0.8 eV, as often high as low. MgO's was about 3 eV too low, and that of an oxide of Al and Ti 1.5 eV too high. So a change in the barrier for electrons between insulators was no better than predicting none.", "caveats": ["By our own rule, a cell is partly crystallised if its cations' strongest Bragg peak is over half a perfect crystal's. Glassy ones have 0.15 to 0.4 of it, and some lie between.", "The hybrid's gaps of these glasses can miss those of real films by about 2 eV either way. Silica's is 9.9 eV against a measured 8.9 (Afanas'ev and Stesmans, 2000), and MgO's barriers on GaN are 2.3 eV for holes and 0.1 for electrons, against a measured 1.2 and 2.8 (Supardan and colleagues, 2019)."], "quench_ps": 13.8, "partly_crystallised": false, "strongest_bragg_peak_of_the_cations": 0.296, "barriers_ev": {"electrons": -0.531, "holes": 1.194}, "r2scan_gap_at_one_k_point_ev": 1.437, "largest_force_left_ev_angstrom": 0.209, "structure_from_learned_potential": {"lattice_angstrom": [[9.228, 5.328, 0.0], [-9.228, 5.328, 0.0], [0.0, 0.0, 47.533]], "sites_fractional": [["Si", 0.0019, 0.5048, 0.5769], ["Si", 0.1665, 0.8387, 0.5755], ["Si", 0.9896, 0.9927, 0.5806], ["Si", 0.1637, 0.3322, 0.5773], ["Si", 0.3315, 0.6746, 0.5763], ["Si", 0.334, 0.17, 0.5767], ["Si", 0.5012, 0.5032, 0.5772], ["Si", 0.6622, 0.8373, 0.5759], ["Si", 0.4973, 0.0021, 0.576], ["Si", 0.6673, 0.335, 0.5775], ["Si", 0.8336, 0.6659, 0.5767], ["Si", 0.833, 0.1688, 0.5757], ["C", 0.1649, 0.6701, 0.5628], ["C", 0.3332, 0.0042, 0.5627], ["C", 0.1619, 0.1638, 0.5652], ["C", 0.3325, 0.5023, 0.5648], ["C", 0.4975, 0.8364, 0.5624], ["C", 0.5015, 0.3373, 0.5639], ["C", 0.6664, 0.6693, 0.5642], ["C", 0.8313, 0.0009, 0.5635], ["C", 0.6655, 0.1688, 0.5634], ["C", 0.8329, 0.4997, 0.5635], ["C", 0.997, 0.8337, 0.5636], ["C", 0.0009, 0.3368, 0.5636], ["Si", 0.1661, 0.6671, 0.5234], ["Si", 0.3333, 0.0008, 0.5233], ["Si", 0.165, 0.1654, 0.5246], ["Si", 0.3331, 0.5001, 0.5241], ["Si", 0.4996, 0.834, 0.5232], ["Si", 0.5004, 0.3342, 0.5238], ["Si", 0.6667, 0.667, 0.5238], ["Si", 0.8334, 0.0, 0.5239], ["Si", 0.6664, 0.1671, 0.5236], ["Si", 0.8333, 0.4998, 0.5237], ["Si", 0.9992, 0.8338, 0.524], ["Si", 0.0004, 0.334, 0.5237], ["C", 0.1667, 0.5, 0.5104], ["C", 0.3333, 0.8333, 0.5104], ["C", 0.1667, 1.0, 0.5104], ["C", 0.3333, 0.3333, 0.5104], ["C", 0.5, 0.6667, 0.5104], ["C", 0.5, 0.1667, 0.5104], ["C", 0.6667, 0.5, 0.5104], ["C", 0.8333, 0.8333, 0.5104], ["C", 0.6667, 1.0, 0.5104], ["C", 0.8333, 0.3333, 0.5104], ["C", 0.0, 0.6667, 0.5104], ["C", 0.0, 0.1667, 0.5104], ["Si", 0.1667, 0.5, 0.4706], ["Si", 0.3333, 0.8333, 0.4706], ["Si", 0.1667, 1.0, 0.4706], ["Si", 0.3333, 0.3333, 0.4706], ["Si", 0.5, 0.6667, 0.4706], ["Si", 0.5, 0.1667, 0.4706], ["Si", 0.6667, 0.5, 0.4706], ["Si", 0.8333, 0.8333, 0.4706], ["Si", 0.6667, 1.0, 0.4706], ["Si", 0.8333, 0.3333, 0.4706], ["Si", 0.0, 0.6667, 0.4706], ["Si", 0.0, 0.1667, 0.4706], ["C", 0.1667, 0.6667, 0.4573], ["C", 0.3333, 0.0, 0.4573], ["C", 0.1667, 0.1667, 0.4573], ["C", 0.3333, 0.5, 0.4573], ["C", 0.5, 0.8333, 0.4573], ["C", 0.5, 0.3333, 0.4573], ["C", 0.6667, 0.6667, 0.4573], ["C", 0.8333, 0.0, 0.4573], ["C", 0.6667, 0.1667, 0.4573], ["C", 0.8333, 0.5, 0.4573], ["C", 0.0, 0.8333, 0.4573], ["C", 0.0, 0.3333, 0.4573], ["Si", 0.1667, 0.6667, 0.4176], ["Si", 0.3333, 0.0, 0.4176], ["Si", 0.1667, 0.1667, 0.4176], ["Si", 0.3333, 0.5, 0.4176], ["Si", 0.5, 0.8333, 0.4176], ["Si", 0.5, 0.3333, 0.4176], ["Si", 0.6667, 0.6667, 0.4176], ["Si", 0.8333, 0.0, 0.4176], ["Si", 0.6667, 0.1667, 0.4176], ["Si", 0.8333, 0.5, 0.4176], ["Si", 0.0, 0.8333, 0.4176], ["Si", 0.0, 0.3333, 0.4176], ["C", 1.0, 0.5, 0.4045], ["C", 0.1667, 0.8333, 0.4045], ["C", 0.0, 0.0, 0.4045], ["C", 0.1667, 0.3333, 0.4045], ["C", 0.3333, 0.6667, 0.4045], ["C", 0.3333, 0.1667, 0.4045], ["C", 0.5, 0.5, 0.4045], ["C", 0.6667, 0.8333, 0.4045], ["C", 0.5, 1.0, 0.4045], ["C", 0.6667, 0.3333, 0.4045], ["C", 0.8333, 0.6667, 0.4045], ["C", 0.8333, 0.1667, 0.4045], ["Si", 1.0, 0.5, 0.3646], ["Si", 0.1667, 0.8333, 0.3646], ["Si", 0.0, 0.0, 0.3646], ["Si", 0.1667, 0.3333, 0.3646], ["Si", 0.3333, 0.6667, 0.3646], ["Si", 0.3333, 0.1667, 0.3646], ["Si", 0.5, 0.5, 0.3646], ["Si", 0.6667, 0.8333, 0.3646], ["Si", 0.5, 1.0, 0.3646], ["Si", 0.6667, 0.3333, 0.3646], ["Si", 0.8333, 0.6667, 0.3646], ["Si", 0.8333, 0.1667, 0.3646], ["C", 0.1667, 0.6667, 0.3514], ["C", 0.3333, 0.0, 0.3514], ["C", 0.1667, 0.1667, 0.3514], ["C", 0.3333, 0.5, 0.3514], ["C", 0.5, 0.8333, 0.3514], ["C", 0.5, 0.3333, 0.3514], ["C", 0.6667, 0.6667, 0.3514], ["C", 0.8333, 0.0, 0.3514], ["C", 0.6667, 0.1667, 0.3514], ["C", 0.8333, 0.5, 0.3514], ["C", 0.0, 0.8333, 0.3514], ["C", 0.0, 0.3333, 0.3514], ["H", 0.1667, 0.6667, 0.3289], ["H", 0.3333, 0.0, 0.3289], ["H", 0.1667, 0.1667, 0.3289], ["H", 0.3333, 0.5, 0.3289], ["H", 0.5, 0.8333, 0.3289], ["H", 0.5, 0.3333, 0.3289], ["H", 0.6667, 0.6667, 0.3289], ["H", 0.8333, 0.0, 0.3289], ["H", 0.6667, 0.1667, 0.3289], ["H", 0.8333, 0.5, 0.3289], ["H", 0.0, 0.8333, 0.3289], ["H", 0.0, 0.3333, 0.3289], ["Si", 0.0046, 0.5024, 0.9996], ["Si", 0.1695, 0.8351, 0.0001], ["Si", 0.0051, 0.0038, 0.9993], ["Si", 0.1706, 0.3381, 0.0002], ["Si", 0.3376, 0.6662, 0.999], ["Si", 0.3374, 0.1721, 0.0003], ["Si", 0.5042, 0.5023, 0.9984], ["Si", 0.6738, 0.8402, 0.9984], ["Si", 0.4947, 0.001, 0.9997], ["Si", 0.6649, 0.3341, 0.9984], ["Si", 0.8353, 0.6675, 0.0075], ["Si", 0.835, 0.1723, 0.9972], ["C", 0.1707, 0.6692, 0.0128], ["C", 0.3312, 0.0017, 0.0139], ["C", 0.1683, 0.1694, 0.0132], ["C", 0.3384, 0.5021, 0.0132], ["C", 0.5036, 0.8354, 0.0121], ["C", 0.5035, 0.338, 0.0132], ["C", 0.6692, 0.6705, 0.0126], ["C", 0.8384, 0.0053, 0.0121], ["C", 0.6664, 0.1681, 0.0122], ["C", 0.8352, 0.5001, 0.0131], ["C", 0.0023, 0.8357, 0.0131], ["C", 0.0017, 0.3358, 0.0129], ["Si", 0.1681, 0.667, 0.0526], ["Si", 0.3334, 0.0003, 0.0531], ["Si", 0.1667, 0.1674, 0.0528], ["Si", 0.3341, 0.5001, 0.0527], ["Si", 0.5008, 0.834, 0.0522], ["Si", 0.5002, 0.3338, 0.0527], ["Si", 0.666, 0.6673, 0.0534], ["Si", 0.8341, 0.0018, 0.0522], ["Si", 0.6664, 0.1666, 0.0521], ["Si", 0.8334, 0.4988, 0.0535], ["Si", 0.001, 0.8346, 0.0537], ["Si", 0.0002, 0.3334, 0.0526], ["C", 0.1667, 0.5, 0.0661], ["C", 0.3333, 0.8333, 0.0661], ["C", 0.1667, 1.0, 0.0661], ["C", 0.3333, 0.3333, 0.0661], ["C", 0.5, 0.6667, 0.0661], ["C", 0.5, 0.1667, 0.0661], ["C", 0.6667, 0.5, 0.0661], ["C", 0.8333, 0.8333, 0.0661], ["C", 0.6667, 1.0, 0.0661], ["C", 0.8333, 0.3333, 0.0661], ["C", 0.0, 0.6667, 0.0661], ["C", 0.0, 0.1667, 0.0661], ["Si", 0.1667, 0.5, 0.1059], ["Si", 0.3333, 0.8333, 0.1059], ["Si", 0.1667, 1.0, 0.1059], ["Si", 0.3333, 0.3333, 0.1059], ["Si", 0.5, 0.6667, 0.1059], ["Si", 0.5, 0.1667, 0.1059], ["Si", 0.6667, 0.5, 0.1059], ["Si", 0.8333, 0.8333, 0.1059], ["Si", 0.6667, 1.0, 0.1059], ["Si", 0.8333, 0.3333, 0.1059], ["Si", 0.0, 0.6667, 0.1059], ["Si", 0.0, 0.1667, 0.1059], ["C", 0.1667, 0.6667, 0.1192], ["C", 0.3333, 0.0, 0.1192], ["C", 0.1667, 0.1667, 0.1192], ["C", 0.3333, 0.5, 0.1192], ["C", 0.5, 0.8333, 0.1192], ["C", 0.5, 0.3333, 0.1192], ["C", 0.6667, 0.6667, 0.1192], ["C", 0.8333, 0.0, 0.1192], ["C", 0.6667, 0.1667, 0.1192], ["C", 0.8333, 0.5, 0.1192], ["C", 0.0, 0.8333, 0.1192], ["C", 0.0, 0.3333, 0.1192], ["Si", 0.1667, 0.6667, 0.1589], ["Si", 0.3333, 0.0, 0.1589], ["Si", 0.1667, 0.1667, 0.1589], ["Si", 0.3333, 0.5, 0.1589], ["Si", 0.5, 0.8333, 0.1589], ["Si", 0.5, 0.3333, 0.1589], ["Si", 0.6667, 0.6667, 0.1589], ["Si", 0.8333, 0.0, 0.1589], ["Si", 0.6667, 0.1667, 0.1589], ["Si", 0.8333, 0.5, 0.1589], ["Si", 0.0, 0.8333, 0.1589], ["Si", 0.0, 0.3333, 0.1589], ["C", 1.0, 0.5, 0.172], ["C", 0.1667, 0.8333, 0.172], ["C", 0.0, 0.0, 0.172], ["C", 0.1667, 0.3333, 0.172], ["C", 0.3333, 0.6667, 0.172], ["C", 0.3333, 0.1667, 0.172], ["C", 0.5, 0.5, 0.172], ["C", 0.6667, 0.8333, 0.172], ["C", 0.5, 1.0, 0.172], ["C", 0.6667, 0.3333, 0.172], ["C", 0.8333, 0.6667, 0.172], ["C", 0.8333, 0.1667, 0.172], ["Si", 1.0, 0.5, 0.2119], ["Si", 0.1667, 0.8333, 0.2119], ["Si", 0.0, 0.0, 0.2119], ["Si", 0.1667, 0.3333, 0.2119], ["Si", 0.3333, 0.6667, 0.2119], ["Si", 0.3333, 0.1667, 0.2119], ["Si", 0.5, 0.5, 0.2119], ["Si", 0.6667, 0.8333, 0.2119], ["Si", 0.5, 1.0, 0.2119], ["Si", 0.6667, 0.3333, 0.2119], ["Si", 0.8333, 0.6667, 0.2119], ["Si", 0.8333, 0.1667, 0.2119], ["C", 0.1667, 0.6667, 0.2252], ["C", 0.3333, 0.0, 0.2252], ["C", 0.1667, 0.1667, 0.2252], ["C", 0.3333, 0.5, 0.2252], ["C", 0.5, 0.8333, 0.2252], ["C", 0.5, 0.3333, 0.2252], ["C", 0.6667, 0.6667, 0.2252], ["C", 0.8333, 0.0, 0.2252], ["C", 0.6667, 0.1667, 0.2252], ["C", 0.8333, 0.5, 0.2252], ["C", 0.0, 0.8333, 0.2252], ["C", 0.0, 0.3333, 0.2252], ["H", 0.1667, 0.6667, 0.2477], ["H", 0.3333, 0.0, 0.2477], ["H", 0.1667, 0.1667, 0.2477], ["H", 0.3333, 0.5, 0.2477], ["H", 0.5, 0.8333, 0.2477], ["H", 0.5, 0.3333, 0.2477], ["H", 0.6667, 0.6667, 0.2477], ["H", 0.8333, 0.0, 0.2477], ["H", 0.6667, 0.1667, 0.2477], ["H", 0.8333, 0.5, 0.2477], ["H", 0.0, 0.8333, 0.2477], ["H", 0.0, 0.3333, 0.2477], ["Y", 0.9303, 0.3191, 0.7067], ["O", 0.9058, 0.7756, 0.6687], ["O", 0.6709, 0.3371, 0.6126], ["O", 0.174, 0.8497, 0.6096], ["Y", 0.2319, 0.0202, 0.937], ["N", 0.1378, 0.5149, 0.7948], ["O", 0.6465, 0.8388, 0.6103], ["Y", 0.3191, 0.5982, 0.8258], ["O", 0.6731, 0.348, 0.9647], ["O", 0.0043, 0.5131, 0.6117], ["O", 0.5621, 0.7613, 0.8458], ["O", 0.8972, 0.4568, 0.8426], ["Y", 0.5159, 0.6762, 0.7062], ["O", 0.2109, 0.3533, 0.8422], ["Y", 0.378, 0.2945, 0.8192], ["N", 0.9337, 0.5093, 0.6779], ["Y", 0.5749, 0.013, 0.7032], ["O", 0.7728, 0.8745, 0.7853], ["O", 0.2304, 0.2465, 0.913], ["O", 0.8831, 0.7193, 0.8284], ["Y", 0.3479, 0.4764, 0.9354], ["O", 0.6887, 0.8465, 0.9641], ["O", 0.2175, 0.8206, 0.6664], ["Y", 0.8245, 0.363, 0.9342], ["O", 0.5533, 0.3717, 0.8496], ["O", 0.2261, 0.7326, 0.8489], ["Y", 0.405, 0.8038, 0.8837], ["N", 0.7359, 0.1879, 0.898], ["O", 0.8349, 0.1751, 0.6101], ["Y", 0.9976, 0.2847, 0.8182], ["O", 0.4702, 0.9925, 0.9659], ["Y", 0.6378, 0.9334, 0.8137], ["O", 0.1342, 0.8152, 0.7895], ["Y", 0.2001, 0.6544, 0.6951], ["O", 0.3506, 0.1797, 0.611], ["N", 0.4147, 0.4752, 0.7399], ["Y", 0.3327, 0.0058, 0.6402], ["O", 0.5494, 0.1297, 0.6638], ["Y", 0.1283, 0.1548, 0.8722], ["O", 0.7531, 0.4827, 0.7751], ["Y", 0.2603, 0.7332, 0.763], ["O", 0.9782, 0.5574, 0.9101], ["Y", 0.3213, 0.9419, 0.8221], ["Y", 0.1843, 0.3931, 0.7595], ["Y", 0.6337, 0.0003, 0.9401], ["O", 0.4183, 0.8187, 0.7976], ["O", 0.1071, 0.5315, 0.7348], ["Y", 0.8836, 0.0511, 0.7509], ["O", 0.3306, 0.6509, 0.9648], ["O", 0.2912, 0.2154, 0.6636], ["Y", 0.6205, 0.5979, 0.7677], ["O", 0.2739, 0.8763, 0.9091], ["O", 0.2887, 0.6003, 0.9068], ["Y", 0.5132, 0.3424, 0.6422], ["O", 0.7876, 0.6587, 0.8865], ["O", 0.7531, 0.1872, 0.8096], ["N", 0.4028, 0.8071, 0.7228], ["O", 0.6171, 0.8618, 0.6744], ["Y", 0.9577, 0.5895, 0.8024], ["Y", 0.8018, 0.6097, 0.6975], ["Y", 0.9884, 0.6492, 0.8712], ["O", 0.4545, 0.1602, 0.797], ["Y", 0.6644, 0.0136, 0.6388], ["O", 0.8321, 0.6549, 0.6113], ["O", 0.4939, 0.0022, 0.6105], ["O", 0.5302, 0.0108, 0.8484], ["O", 0.3413, 0.1774, 0.9666], ["Y", 0.6612, 0.2447, 0.7745], ["O", 0.5175, 0.5184, 0.9645], ["Y", 0.3281, 0.5274, 0.6344], ["Y", 0.6625, 0.6176, 0.8484], ["N", 0.0499, 0.1701, 0.7838], ["O", 0.1622, 0.3344, 0.6126], ["Y", 0.0144, 0.1627, 0.9389], ["N", 0.744, 0.155, 0.7374], ["Y", 0.991, 0.9527, 0.8098], ["O", 0.2028, 0.062, 0.8373], ["O", 0.4833, 0.5281, 0.8076], ["Y", 0.0233, 0.699, 0.6408], ["Y", 0.2878, 0.3322, 0.7017], ["O", 0.0728, 0.2346, 0.7231], ["O", 0.3282, 0.6862, 0.6103], ["Y", 0.6773, 0.256, 0.8555], ["Y", 0.7652, 0.0116, 0.8782], ["O", 0.9184, 0.0647, 0.8405], ["O", 0.0018, 0.5063, 0.9656], ["N", 0.9614, 0.9714, 0.6162], ["Y", 0.7736, 0.7881, 0.9223], ["O", 0.0195, 0.9984, 0.9646], ["N", 0.8734, 0.1838, 0.6672], ["N", 0.6137, 0.8409, 0.9064], ["N", 0.2995, 0.5229, 0.6806], ["Y", 0.852, 0.3478, 0.6407], ["Y", 0.1734, 0.6717, 0.9368], ["O", 0.1588, 0.8344, 0.9657], ["O", 0.7227, 0.7144, 0.7284], ["O", 0.6085, 0.5391, 0.6709], ["O", 0.5049, 0.5065, 0.613], ["Y", 0.7465, 0.7547, 0.6388], ["Y", 0.0493, 0.1529, 0.6434], ["N", 0.8363, 0.1785, 0.9612], ["O", 0.1758, 0.3428, 0.9656], ["N", 0.9432, 0.0041, 0.9025]]}, "structure_after_r2scan": {"lattice_angstrom": [[9.228, 5.328, 0.0], [-9.228, 5.328, 0.0], [0.0, 0.0, 47.533]], "sites_fractional": [["Si", 0.0016, 0.5012, 0.5766], ["Si", 0.1668, 0.8374, 0.5758], ["Si", 0.9883, 0.9905, 0.5801], ["Si", 0.1644, 0.3311, 0.5769], ["Si", 0.3306, 0.6742, 0.5758], ["Si", 0.3336, 0.1665, 0.577], ["Si", 0.5012, 0.5005, 0.5765], ["Si", 0.6611, 0.8323, 0.5761], ["Si", 0.4988, 0.0003, 0.5762], ["Si", 0.6679, 0.3321, 0.5776], ["Si", 0.8346, 0.6636, 0.5768], ["Si", 0.8316, 0.1656, 0.5755], ["C", 0.1636, 0.6684, 0.5628], ["C", 0.3338, 0.0018, 0.563], ["C", 0.1625, 0.1625, 0.5653], ["C", 0.3327, 0.5017, 0.5646], ["C", 0.4983, 0.8346, 0.5625], ["C", 0.5012, 0.3342, 0.564], ["C", 0.6673, 0.6666, 0.5641], ["C", 0.8296, 0.9979, 0.5635], ["C", 0.6655, 0.1671, 0.5632], ["C", 0.8329, 0.4975, 0.5637], ["C", 0.9975, 0.8321, 0.5637], ["C", 0.0005, 0.3338, 0.5636], ["Si", 0.1657, 0.6669, 0.5234], ["Si", 0.3334, 0.0003, 0.5235], ["Si", 0.1651, 0.1649, 0.5246], ["Si", 0.3332, 0.5002, 0.524], ["Si", 0.4999, 0.8339, 0.5233], ["Si", 0.5005, 0.3334, 0.5239], ["Si", 0.667, 0.6667, 0.5238], ["Si", 0.8329, 0.9993, 0.5239], ["Si", 0.6662, 0.1668, 0.5236], ["Si", 0.8333, 0.4994, 0.5238], ["Si", 0.9994, 0.8334, 0.524], ["Si", 0.0002, 0.3335, 0.5237], ["C", 0.1667, 0.5, 0.5104], ["C", 0.3333, 0.8333, 0.5104], ["C", 0.1667, 1.0, 0.5104], ["C", 0.3333, 0.3333, 0.5104], ["C", 0.5, 0.6667, 0.5104], ["C", 0.5, 0.1667, 0.5104], ["C", 0.6667, 0.5, 0.5104], ["C", 0.8333, 0.8333, 0.5104], ["C", 0.6667, 1.0, 0.5104], ["C", 0.8333, 0.3333, 0.5104], ["C", 0.0, 0.6667, 0.5104], ["C", 0.0, 0.1667, 0.5104], ["Si", 0.1667, 0.5, 0.4706], ["Si", 0.3333, 0.8333, 0.4706], ["Si", 0.1667, 1.0, 0.4706], ["Si", 0.3333, 0.3333, 0.4706], ["Si", 0.5, 0.6667, 0.4706], ["Si", 0.5, 0.1667, 0.4706], ["Si", 0.6667, 0.5, 0.4706], ["Si", 0.8333, 0.8333, 0.4706], ["Si", 0.6667, 1.0, 0.4706], ["Si", 0.8333, 0.3333, 0.4706], ["Si", 0.0, 0.6667, 0.4706], ["Si", 0.0, 0.1667, 0.4706], ["C", 0.1667, 0.6667, 0.4573], ["C", 0.3333, 0.0, 0.4573], ["C", 0.1667, 0.1667, 0.4573], ["C", 0.3333, 0.5, 0.4573], ["C", 0.5, 0.8333, 0.4573], ["C", 0.5, 0.3333, 0.4573], ["C", 0.6667, 0.6667, 0.4573], ["C", 0.8333, 0.0, 0.4573], ["C", 0.6667, 0.1667, 0.4573], ["C", 0.8333, 0.5, 0.4573], ["C", 0.0, 0.8333, 0.4573], ["C", 0.0, 0.3333, 0.4573], ["Si", 0.1667, 0.6667, 0.4176], ["Si", 0.3333, 0.0, 0.4176], ["Si", 0.1667, 0.1667, 0.4176], ["Si", 0.3333, 0.5, 0.4176], ["Si", 0.5, 0.8333, 0.4176], ["Si", 0.5, 0.3333, 0.4176], ["Si", 0.6667, 0.6667, 0.4176], ["Si", 0.8333, 0.0, 0.4176], ["Si", 0.6667, 0.1667, 0.4176], ["Si", 0.8333, 0.5, 0.4176], ["Si", 0.0, 0.8333, 0.4176], ["Si", 0.0, 0.3333, 0.4176], ["C", 1.0, 0.5, 0.4045], ["C", 0.1667, 0.8333, 0.4045], ["C", 0.0, 0.0, 0.4045], ["C", 0.1667, 0.3333, 0.4045], ["C", 0.3333, 0.6667, 0.4045], ["C", 0.3333, 0.1667, 0.4045], ["C", 0.5, 0.5, 0.4045], ["C", 0.6667, 0.8333, 0.4045], ["C", 0.5, 1.0, 0.4045], ["C", 0.6667, 0.3333, 0.4045], ["C", 0.8333, 0.6667, 0.4045], ["C", 0.8333, 0.1667, 0.4045], ["Si", 1.0, 0.5, 0.3646], ["Si", 0.1667, 0.8333, 0.3646], ["Si", 0.0, 0.0, 0.3646], ["Si", 0.1667, 0.3333, 0.3646], ["Si", 0.3333, 0.6667, 0.3646], ["Si", 0.3333, 0.1667, 0.3646], ["Si", 0.5, 0.5, 0.3646], ["Si", 0.6667, 0.8333, 0.3646], ["Si", 0.5, 1.0, 0.3646], ["Si", 0.6667, 0.3333, 0.3646], ["Si", 0.8333, 0.6667, 0.3646], ["Si", 0.8333, 0.1667, 0.3646], ["C", 0.1667, 0.6667, 0.3514], ["C", 0.3333, 0.0, 0.3514], ["C", 0.1667, 0.1667, 0.3514], ["C", 0.3333, 0.5, 0.3514], ["C", 0.5, 0.8333, 0.3514], ["C", 0.5, 0.3333, 0.3514], ["C", 0.6667, 0.6667, 0.3514], ["C", 0.8333, 0.0, 0.3514], ["C", 0.6667, 0.1667, 0.3514], ["C", 0.8333, 0.5, 0.3514], ["C", 0.0, 0.8333, 0.3514], ["C", 0.0, 0.3333, 0.3514], ["H", 0.1667, 0.6667, 0.3289], ["H", 0.3333, 0.0, 0.3289], ["H", 0.1667, 0.1667, 0.3289], ["H", 0.3333, 0.5, 0.3289], ["H", 0.5, 0.8333, 0.3289], ["H", 0.5, 0.3333, 0.3289], ["H", 0.6667, 0.6667, 0.3289], ["H", 0.8333, 0.0, 0.3289], ["H", 0.6667, 0.1667, 0.3289], ["H", 0.8333, 0.5, 0.3289], ["H", 0.0, 0.8333, 0.3289], ["H", 0.0, 0.3333, 0.3289], ["Si", 0.003, 0.4999, 0.9996], ["Si", 0.1696, 0.8315, 0.9994], ["Si", 0.9993, 0.9953, 0.0002], ["Si", 0.1691, 0.3359, 0.0001], ["Si", 0.3382, 0.6643, 0.999], ["Si", 0.3334, 0.1719, 0.0005], ["Si", 0.5056, 0.5004, 0.9989], ["Si", 0.6729, 0.8358, 0.9986], ["Si", 0.4972, 0.0029, 0.9998], ["Si", 0.6649, 0.3317, 0.9982], ["Si", 0.8345, 0.665, 0.0079], ["Si", 0.8353, 0.1665, 0.9966], ["C", 0.1703, 0.6664, 0.0126], ["C", 0.3313, 0.0011, 0.0132], ["C", 0.1642, 0.166, 0.0132], ["C", 0.338, 0.4997, 0.0131], ["C", 0.5032, 0.8353, 0.0117], ["C", 0.5029, 0.3349, 0.0132], ["C", 0.6687, 0.6683, 0.0133], ["C", 0.8357, 0.0008, 0.0127], ["C", 0.668, 0.1668, 0.012], ["C", 0.8339, 0.4976, 0.013], ["C", 0.0031, 0.8312, 0.0136], ["C", 0.0003, 0.333, 0.0125], ["Si", 0.168, 0.6665, 0.0525], ["Si", 0.3332, 0.0, 0.0528], ["Si", 0.1659, 0.167, 0.0528], ["Si", 0.3339, 0.4993, 0.0526], ["Si", 0.501, 0.8342, 0.0521], ["Si", 0.5003, 0.3332, 0.0526], ["Si", 0.6662, 0.6669, 0.0536], ["Si", 0.8336, 0.0012, 0.0523], ["Si", 0.6669, 0.1664, 0.052], ["Si", 0.8331, 0.4986, 0.0535], ["Si", 0.0012, 0.8336, 0.0539], ["Si", 1.0, 0.3327, 0.0523], ["C", 0.1667, 0.5, 0.0661], ["C", 0.3333, 0.8333, 0.0661], ["C", 0.1667, 1.0, 0.0661], ["C", 0.3333, 0.3333, 0.0661], ["C", 0.5, 0.6667, 0.0661], ["C", 0.5, 0.1667, 0.0661], ["C", 0.6667, 0.5, 0.0661], ["C", 0.8333, 0.8333, 0.0661], ["C", 0.6667, 1.0, 0.0661], ["C", 0.8333, 0.3333, 0.0661], ["C", 0.0, 0.6667, 0.0661], ["C", 0.0, 0.1667, 0.0661], ["Si", 0.1667, 0.5, 0.1059], ["Si", 0.3333, 0.8333, 0.1059], ["Si", 0.1667, 1.0, 0.1059], ["Si", 0.3333, 0.3333, 0.1059], ["Si", 0.5, 0.6667, 0.1059], ["Si", 0.5, 0.1667, 0.1059], ["Si", 0.6667, 0.5, 0.1059], ["Si", 0.8333, 0.8333, 0.1059], ["Si", 0.6667, 1.0, 0.1059], ["Si", 0.8333, 0.3333, 0.1059], ["Si", 0.0, 0.6667, 0.1059], ["Si", 0.0, 0.1667, 0.1059], ["C", 0.1667, 0.6667, 0.1192], ["C", 0.3333, 0.0, 0.1192], ["C", 0.1667, 0.1667, 0.1192], ["C", 0.3333, 0.5, 0.1192], ["C", 0.5, 0.8333, 0.1192], ["C", 0.5, 0.3333, 0.1192], ["C", 0.6667, 0.6667, 0.1192], ["C", 0.8333, 0.0, 0.1192], ["C", 0.6667, 0.1667, 0.1192], ["C", 0.8333, 0.5, 0.1192], ["C", 0.0, 0.8333, 0.1192], ["C", 0.0, 0.3333, 0.1192], ["Si", 0.1667, 0.6667, 0.1589], ["Si", 0.3333, 0.0, 0.1589], ["Si", 0.1667, 0.1667, 0.1589], ["Si", 0.3333, 0.5, 0.1589], ["Si", 0.5, 0.8333, 0.1589], ["Si", 0.5, 0.3333, 0.1589], ["Si", 0.6667, 0.6667, 0.1589], ["Si", 0.8333, 0.0, 0.1589], ["Si", 0.6667, 0.1667, 0.1589], ["Si", 0.8333, 0.5, 0.1589], ["Si", 0.0, 0.8333, 0.1589], ["Si", 0.0, 0.3333, 0.1589], ["C", 1.0, 0.5, 0.172], ["C", 0.1667, 0.8333, 0.172], ["C", 0.0, 0.0, 0.172], ["C", 0.1667, 0.3333, 0.172], ["C", 0.3333, 0.6667, 0.172], ["C", 0.3333, 0.1667, 0.172], ["C", 0.5, 0.5, 0.172], ["C", 0.6667, 0.8333, 0.172], ["C", 0.5, 1.0, 0.172], ["C", 0.6667, 0.3333, 0.172], ["C", 0.8333, 0.6667, 0.172], ["C", 0.8333, 0.1667, 0.172], ["Si", 1.0, 0.5, 0.2119], ["Si", 0.1667, 0.8333, 0.2119], ["Si", 0.0, 0.0, 0.2119], ["Si", 0.1667, 0.3333, 0.2119], ["Si", 0.3333, 0.6667, 0.2119], ["Si", 0.3333, 0.1667, 0.2119], ["Si", 0.5, 0.5, 0.2119], ["Si", 0.6667, 0.8333, 0.2119], ["Si", 0.5, 1.0, 0.2119], ["Si", 0.6667, 0.3333, 0.2119], ["Si", 0.8333, 0.6667, 0.2119], ["Si", 0.8333, 0.1667, 0.2119], ["C", 0.1667, 0.6667, 0.2252], ["C", 0.3333, 0.0, 0.2252], ["C", 0.1667, 0.1667, 0.2252], ["C", 0.3333, 0.5, 0.2252], ["C", 0.5, 0.8333, 0.2252], ["C", 0.5, 0.3333, 0.2252], ["C", 0.6667, 0.6667, 0.2252], ["C", 0.8333, 0.0, 0.2252], ["C", 0.6667, 0.1667, 0.2252], ["C", 0.8333, 0.5, 0.2252], ["C", 0.0, 0.8333, 0.2252], ["C", 0.0, 0.3333, 0.2252], ["H", 0.1667, 0.6667, 0.2477], ["H", 0.3333, 0.0, 0.2477], ["H", 0.1667, 0.1667, 0.2477], ["H", 0.3333, 0.5, 0.2477], ["H", 0.5, 0.8333, 0.2477], ["H", 0.5, 0.3333, 0.2477], ["H", 0.6667, 0.6667, 0.2477], ["H", 0.8333, 0.0, 0.2477], ["H", 0.6667, 0.1667, 0.2477], ["H", 0.8333, 0.5, 0.2477], ["H", 0.0, 0.8333, 0.2477], ["H", 0.0, 0.3333, 0.2477], ["Y", 0.9278, 0.2861, 0.7076], ["O", 0.924, 0.7685, 0.6693], ["O", 0.6731, 0.3319, 0.613], ["O", 0.1746, 0.85, 0.6101], ["Y", 0.3108, 0.0222, 0.9392], ["N", 0.1201, 0.4629, 0.7944], ["O", 0.6435, 0.8241, 0.6107], ["Y", 0.3024, 0.5444, 0.8257], ["O", 0.6739, 0.3408, 0.9643], ["O", 0.0053, 0.5047, 0.6116], ["O", 0.537, 0.6912, 0.8444], ["O", 0.8799, 0.4059, 0.8417], ["Y", 0.5165, 0.6376, 0.7038], ["O", 0.1951, 0.304, 0.843], ["Y", 0.3588, 0.243, 0.8185], ["N", 0.9383, 0.4909, 0.6793], ["Y", 0.5652, 0.9697, 0.7036], ["O", 0.765, 0.8323, 0.786], ["O", 0.2442, 0.2181, 0.9125], ["O", 0.8747, 0.6724, 0.8295], ["Y", 0.3538, 0.4451, 0.9358], ["O", 0.6851, 0.8341, 0.9643], ["O", 0.2318, 0.7955, 0.6655], ["Y", 0.8236, 0.3422, 0.9345], ["O", 0.542, 0.3377, 0.8483], ["O", 0.213, 0.6875, 0.8499], ["Y", 0.4114, 0.7607, 0.883], ["N", 0.7156, 0.1628, 0.8979], ["O", 0.8305, 0.1689, 0.6098], ["Y", 0.984, 0.235, 0.8177], ["O", 0.4797, 0.0069, 0.9651], ["Y", 0.6265, 0.8814, 0.8146], ["O", 0.1249, 0.7648, 0.7891], ["Y", 0.1996, 0.6219, 0.6946], ["O", 0.3484, 0.1725, 0.6114], ["N", 0.4151, 0.4318, 0.7358], ["Y", 0.3403, 0.9972, 0.6416], ["O", 0.5515, 0.0904, 0.6662], ["Y", 0.1296, 0.1178, 0.8737], ["O", 0.7362, 0.432, 0.7756], ["Y", 0.2518, 0.6832, 0.7628], ["O", 0.9898, 0.5249, 0.9089], ["Y", 0.3089, 0.8909, 0.8222], ["Y", 0.192, 0.3486, 0.7611], ["Y", 0.6294, 0.9762, 0.9392], ["O", 0.406, 0.7684, 0.7982], ["O", 0.1133, 0.4864, 0.7341], ["Y", 0.8757, 0.0093, 0.751], ["O", 0.3398, 0.6525, 0.965], ["O", 0.3042, 0.1861, 0.6647], ["Y", 0.6036, 0.5454, 0.7658], ["O", 0.3223, 0.8596, 0.9117], ["O", 0.2918, 0.565, 0.9079], ["Y", 0.5146, 0.3436, 0.6403], ["O", 0.7908, 0.6299, 0.8891], ["O", 0.7419, 0.1369, 0.8086], ["N", 0.397, 0.7634, 0.7233], ["O", 0.6224, 0.8383, 0.6742], ["Y", 0.943, 0.5411, 0.8017], ["Y", 0.8116, 0.5973, 0.6967], ["Y", 0.9818, 0.599, 0.8695], ["O", 0.4453, 0.1117, 0.7987], ["Y", 0.6692, 0.003, 0.639], ["O", 0.8376, 0.6531, 0.6115], ["O", 0.5009, 0.0017, 0.6107], ["O", 0.5245, 0.9612, 0.8483], ["O", 0.3292, 0.1834, 0.9667], ["Y", 0.6494, 0.1948, 0.7745], ["O", 0.5251, 0.5156, 0.9651], ["Y", 0.3349, 0.5337, 0.6325], ["Y", 0.6631, 0.5797, 0.8525], ["N", 0.0472, 0.1243, 0.7845], ["O", 0.1669, 0.3351, 0.6123], ["Y", 0.0292, 0.1422, 0.9403], ["N", 0.7388, 0.1132, 0.7375], ["Y", 0.979, 0.9077, 0.8105], ["O", 0.1932, 0.0145, 0.8381], ["O", 0.422, 0.4552, 0.799], ["Y", 0.0338, 0.6892, 0.6401], ["Y", 0.2731, 0.2955, 0.7003], ["O", 0.0648, 0.1939, 0.7248], ["O", 0.3242, 0.6886, 0.6097], ["Y", 0.6581, 0.2121, 0.8542], ["Y", 0.7684, 0.9996, 0.8789], ["O", 0.8988, 0.0132, 0.84], ["O", 0.9982, 0.5019, 0.9656], ["N", 0.9586, 0.9676, 0.6158], ["Y", 0.7836, 0.7767, 0.9238], ["O", 0.9974, 0.9708, 0.9662], ["N", 0.8921, 0.1741, 0.6661], ["N", 0.6224, 0.8179, 0.905], ["N", 0.298, 0.4915, 0.6785], ["Y", 0.8589, 0.3377, 0.641], ["Y", 0.1791, 0.6505, 0.9367], ["O", 0.1703, 0.8311, 0.9646], ["O", 0.7198, 0.6836, 0.7291], ["O", 0.6227, 0.5359, 0.6702], ["O", 0.5026, 0.5004, 0.6122], ["Y", 0.7663, 0.7627, 0.6395], ["Y", 0.0654, 0.1502, 0.6418], ["N", 0.8368, 0.1619, 0.9602], ["O", 0.1742, 0.3409, 0.9652], ["N", 0.9405, 0.9926, 0.9031]]}, "definitions": "The barrier for holes is the channel's valence edge less the insulator's, and that for electrons is the insulator's conduction edge less the channel's. By our own rule, the glass's valence edge passes over one filled level for every 20 anions, which in oxides usually puts it 0.2 to 0.7 eV under the highest, and with nitrogen can put it further. Its conduction edge passes over up to as many empty levels that are spread over fewer than ten atoms.", "run_times": ["r²SCAN and HSE06 on the channel's crystal (8 atoms): 8 s on 16 vCPUs (Intel Xeon).", "melt, quench and vibrations of the glass with PET-MAD, 6 runs (97 atoms): 2,168 to 2,797 s each on 4 vCPUs (AMD EPYC).", "r²SCAN relaxation of the glass in the DFT code, 6 runs (97 atoms): 116 to 589 s each on 16 vCPUs (AMD EPYC, Intel Xeon).", "levels of the glass in the DFT code, once with HSE06 and twice with dielectric-dependent PBE0, 6 runs (97 atoms): 223 to 347 s each on 16 vCPUs (AMD EPYC).", "melt and quench of the insulator on the channel with PET-MAD, 10 runs (271 atoms): 733 to 3,732 s each on 16 vCPUs (AMD EPYC, Intel Xeon).", "r²SCAN relaxation of the stack in the DFT code, 10 runs (367 atoms): 246 to 896 s each on 16 vCPUs (Intel Xeon)."]}